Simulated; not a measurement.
{"subject": "A step of wet etching: the Si–O bond of Si(CH₃)₂F–OSiH₃, attacked in water by water, with 3 further water molecules", "context": "The cluster is a free molecule that stands for one site of a low-k organosilicate, with no lattice to hold it. The etchant is met in rinses and every aqueous bath. Clusters and etchants are crossed systematically, so this needn't be a workable etch, and one step's rate isn't a film's etch rate.", "cluster_smiles": "C[Si:1](C)(F)[O:2][SiH3]", "etchant_smiles": "[OH2:3]", "numbered_atoms": "1 is the centre, 2 leaves it, and 3 or an atom like it attacks. Protons on N, O, S and halogens are free to move, so the names are of the starting forms.", "total_charge": 0, "method": {"search": "A learned potential (OrbMol-v2), with a correction for the solvent that we fitted to DFT, searched at random for the complexes, intermediates and saddles, with protons passing directly or by way of the other molecules. It kept only paths on which the named etchant breaks the named bond, though a water may bind the centre too, and which leave the cluster's other bonds whole. So an attack by another of the molecules, on another bond or on a capping group may be faster. Most of that search ran on a quicker network that we taught to copy the potential, which then refined the lowest. All structures are closed shells, so no path by way of radicals, or of the solid's own electrons and holes, was searched.", "structures_and_vibrations": "B3LYP-D4 in PySCF, in a C-PCM continuum of water with SMD's radii (but at least 2 Å for metals), then converged the lowest candidates, followed each saddle downhill to both its ends by relaxations in short steps, and gave the vibrations, by differences of its forces. Its basis is def2-SVP on H to F, and def2-TZVP on heavier atoms without the main groups' f functions, with diffuse functions on N, chalcogens and halogens. Every structure, vibration and energy here is from DFT or beyond. ", "energies": "Final energies are single points by PySCF, in the def2-TZVPD basis with density fitting, in SMD's continuum of water at 25 °C, with SMD18's radii for Br and I and at least 2 Å for each metal. Elements past Kr have def2's scalar-relativistic core potentials, and there is no other relativity, no spin–orbit coupling and no counterpoise correction. The second continuum is C-PCM, with 1.2 times the van der Waals radii (1.32 Å for H, and at least 2.4 Å for metals) and no surface tensions. The values in a vacuum are on the same structures. There most ions with two or more negative charges don't bind their last electrons, which only the basis holds in. CCSD(T) is a composite estimate of its basis limit in a vacuum, with ωB97M-V's solvation energy added: Hartree–Fock in quadruple zeta, MP2's correlation extrapolated from triple and quadruple zeta (both by PySCF), and Psi4's DLPNO-CCSD(T) less its local MP2 in triple zeta, with its normal cut-offs, but for a tight one on pairs and looser ones on triples. The bases are jun-cc-pV(n+d)Z for H, B to F and Al to Cl, cc-pwCVnZ for the d block, and aug-cc-pwCVnZ less its highest diffuse shell for the heavier p block, with core potentials from Cu on. The d block's outer cores and the heavier p block's d shells are correlated, and other cores are frozen. On 14 small reactions of ours, the local approximation was 0.014 eV (0.6% of their mean size) from canonical CCSD(T) on average, and at most 0.04 eV (3%), and bound every complex a little too weakly.", "charges_and_bond_orders": "Charges, Wiberg's bond orders (both in intrinsic atomic orbitals) and frontier levels are ωB97M-V's in SMD. Atoms are numbered by their lines in that point's own structure, and angles are in degrees.", "free_energies": "A free energy adds to each method's energy the zero-point and thermal terms of a rigid rotor and harmonic oscillator, with Grimme's free-rotor entropy for soft modes, at 1 mol/L. Each state is the lowest arrangement that was found for it, with no symmetry number or entropy of conformers, so values are for one bond. Changes of conformer and of hydrogen bonds, the moves of protons away from an intermediate's centre or within the reactants' and products' complexes, and a metal's uptake of water are all taken to be fast.", "barriers_and_rates": "The barrier is the largest rise in free energy along the path, from the separate reactants, their complex, or any intermediate that is reached before that rise's top. B3LYP-D4, with estimated thermal terms, judges which minima off the path are so reached. But where such a minimum seemed deep enough to raise the barrier, and its way in lay within about 30 kJ/mol of that top, ωB97M-V at 25 °C settles it for all methods. Every method's barrier is along the path that is lowest by ωB97M-V, which needn't be its own lowest. Rates are Eyring's, with no tunnelling or recrossing. The continuum is that of pure water at 25 °C at every temperature, which is a rough stand-in for a hot or concentrated bath, and its own entropy is counted in the energy. Bringing molecules together costs a gas's entropy here, so a barrier from the separate reactants probably grows too fast with temperature, by roughly 15 kJ/mol in 100 K, and these rates give no reliable activation energy."}, "known_errors": "These calculations missed their check against measurements, in every method. On 31 measured rates of molecules in water, ωB97M-V's barriers are 13 kJ/mol (17%) off on average, which is over a hundredfold in rate. It orders 49 of 53 clearly different pairs of molecules' rates rightly, but its differences are about as far off as the measured ones are large. Against 19 etch rates of Si, Ge and their compounds, each taken as one site's barrier, it's 27 kJ/mol (30%) off, and orders only 16 of 21 clear pairs rightly, so it doesn't predict selectivities. Its 22 activation energies are 30 kJ/mol (51%) too low on average. No molecule tested an oxidation, fluoride's attack on Si, or any bond of Si or Ge but Si–O, and nothing tested HfO₂, ZrO₂, a low-k film or any III–V compound but AlN. For Si–O bonds, ωB97M-V's barriers are 13 kJ/mol (19%) too high on average for four methylsiloxanes with H₃O⁺ and OH⁻, but 30 (30%) too low against six etch rates of silica. In our own tests, three new searches in place of the one, with an earlier and less thorough way of following them up, moved 102 barriers by 4 kJ/mol (6%) on average, 13 of them by over 10, and by at most 26. Converging and vibrating the structures again in a triple-zeta basis on every atom moved 21 smaller cases' barriers by 1.2 kJ/mol (1.4%) on average, and by at most 4. The forces leave out the grid's response. Adding it, on a finer grid, moved 34 structures' free energies by 0.3 kJ/mol on average (0.4% of a typical barrier), and by at most 3.", "separate_reactants": {"about": "The zero of every level is the cluster alone at 1 mol/L, and the etchant together with its waters at 13.8 mol/L, which is pure water's 55.3 shared among such clusters, each in the continuum.", "cluster": {"centre": "Si2", "centre's_charge": 1.8, "centre's_neighbours": [{"atoms": "Si2–O5", "group": "O(Si), which leaves", "length_ang": 1.638, "bond_order": 0.74, "charge": -1.01, "hydrogen_bonds_accepted": 0}, {"atoms": "Si2–C1", "group": "CH₃", "length_ang": 1.844, "bond_order": 0.83, "charge": -0.94, "angle_from_the_leaving_atom": 110}, {"atoms": "Si2–C3", "group": "CH₃", "length_ang": 1.846, "bond_order": 0.82, "charge": -0.94, "angle_from_the_leaving_atom": 111}, {"atoms": "Si2–F4", "group": "F", "length_ang": 1.638, "bond_order": 0.61, "charge": -0.6, "hydrogen_bonds_accepted": 0, "angle_from_the_leaving_atom": 105}], "highest_filled_eV": -10.592, "lowest_empty_eV": 0.923}, "etchant_with_its_waters": {"molecules": "4 H₂O", "highest_filled_eV": -11.552}}, "mechanism": "associative: the centre takes a new group, and the bond breaks afterwards", "lowest_path_found": [{"point": "the reactants' complex", "molecules": "Si₂C₂H₉OF + 4 H₂O", "free_energy_at_25_C_kJ_per_mol": {"ωB97M-V": 26.4, "PBE0-D3(BJ)": 24.4, "r²SCAN-D4": 24.0, "LC-ωPBE-D3(BJ)": 27.3, "CCSD(T)": 28.8, "ωB97M-V in C-PCM": 33.9}, "energy_without_thermal_terms_by_ωB97M-V_kJ_per_mol": -22.8, "centre": "Si2", "centre's_charge": 1.77, "centre's_neighbours": [{"atoms": "Si2–O5", "group": "O(Si), which leaves", "length_ang": 1.649, "bond_order": 0.73, "charge": -1.0, "hydrogen_bonds_accepted": 1}, {"atoms": "Si2–C1", "group": "CH₃", "length_ang": 1.843, "bond_order": 0.84, "charge": -0.93, "angle_from_the_leaving_atom": 111}, {"atoms": "Si2–C3", "group": "CH₃", "length_ang": 1.84, "bond_order": 0.84, "charge": -0.93, "angle_from_the_leaving_atom": 109}, {"atoms": "Si2–F4", "group": "F", "length_ang": 1.644, "bond_order": 0.6, "charge": -0.58, "hydrogen_bonds_accepted": 1, "angle_from_the_leaving_atom": 105}]}, {"point": "held point 1", "what": "No clearly lower saddle was found for this part, in which Si2–O8 forms. So B3LYP-D4 held that bond at a series of lengths, and relaxed each structure from its neighbour, starting from an arrangement that the learned potential had searched for. All of that scan lies under a minimum with the bond whole, in another arrangement, so this is that minimum, with the bond held. Any barrier between the two arrangements isn't counted.", "scan's_lengths_ang": [1.86, 1.92, 2.07, 2.22, 2.38, 2.54], "scan's_B3LYP-D4_energies_above_a_minimum_with_the_bond_whole_kJ_per_mol": [-19.6, -26.9, -36.7, -42.7, -47.2, -51.3], "free_energy_at_25_C_kJ_per_mol": {"ωB97M-V": 88.1, "PBE0-D3(BJ)": 88.8, "r²SCAN-D4": 83.2, "LC-ωPBE-D3(BJ)": 87.3, "CCSD(T)": 97.2, "ωB97M-V in C-PCM": 95.0}, "energy_without_thermal_terms_by_ωB97M-V_kJ_per_mol": 41.5, "note": "By ωB97M-V, with the thermal terms, it lies under a neighbouring minimum, and so is no barrier from that side.", "centre": "Si2", "centre's_charge": 1.72, "centre's_neighbours": [{"atoms": "Si2–O5", "group": "O(Si), which leaves", "length_ang": 1.792, "bond_order": 0.51, "charge": -1.02, "hydrogen_bonds_accepted": 1}, {"atoms": "Si2–C1", "group": "CH₃", "length_ang": 1.875, "bond_order": 0.81, "charge": -0.91, "angle_from_the_leaving_atom": 95}, {"atoms": "Si2–C3", "group": "CH₃", "length_ang": 1.872, "bond_order": 0.81, "charge": -0.91, "angle_from_the_leaving_atom": 94}, {"atoms": "Si2–F4", "group": "F", "length_ang": 1.77, "bond_order": 0.45, "charge": -0.68, "hydrogen_bonds_accepted": 0, "angle_from_the_leaving_atom": 166}, {"atoms": "Si2–O8", "group": "OH₂", "length_ang": 1.811, "bond_order": 0.52, "charge": -0.7, "hydrogen_bonds_accepted": 0, "angle_from_the_leaving_atom": 84}]}, {"point": "intermediate 1", "what": "an adduct", "molecules": "Si₂C₂H₁₁O₂F + 3 H₂O", "free_energy_at_25_C_kJ_per_mol": {"ωB97M-V": 91.2, "PBE0-D3(BJ)": 91.9, "r²SCAN-D4": 86.3, "LC-ωPBE-D3(BJ)": 90.4, "CCSD(T)": 100.3, "ωB97M-V in C-PCM": 98.1}, "energy_without_thermal_terms_by_ωB97M-V_kJ_per_mol": 41.5, "centre": "Si2", "centre's_charge": 1.72, "centre's_neighbours": [{"atoms": "Si2–O5", "group": "O(Si), which leaves", "length_ang": 1.792, "bond_order": 0.51, "charge": -1.02, "hydrogen_bonds_accepted": 1}, {"atoms": "Si2–C1", "group": "CH₃", "length_ang": 1.875, "bond_order": 0.81, "charge": -0.91, "angle_from_the_leaving_atom": 95}, {"atoms": "Si2–C3", "group": "CH₃", "length_ang": 1.872, "bond_order": 0.81, "charge": -0.91, "angle_from_the_leaving_atom": 94}, {"atoms": "Si2–F4", "group": "F", "length_ang": 1.77, "bond_order": 0.45, "charge": -0.68, "hydrogen_bonds_accepted": 0, "angle_from_the_leaving_atom": 166}, {"atoms": "Si2–O8", "group": "OH₂", "length_ang": 1.811, "bond_order": 0.52, "charge": -0.7, "hydrogen_bonds_accepted": 0, "angle_from_the_leaving_atom": 84}]}, {"point": "saddle 1", "what": "Between the two ends of its descents, H22 moves from O8 to O10.", "unstable_mode_per_cm": "371i", "that_mode_mostly_changes": ["O10–H22", "O8–H22"], "free_energy_at_25_C_kJ_per_mol": {"ωB97M-V": 91.0, "PBE0-D3(BJ)": 89.7, "r²SCAN-D4": 83.2, "LC-ωPBE-D3(BJ)": 89.0, "CCSD(T)": 101.5, "ωB97M-V in C-PCM": 98.4}, "energy_without_thermal_terms_by_ωB97M-V_kJ_per_mol": 43.6, "note": "By ωB97M-V, with the thermal terms, it lies under a neighbouring minimum, and so is no barrier from that side.", "centre": "Si2", "centre's_charge": 1.72, "centre's_neighbours": [{"atoms": "Si2–O5", "group": "O(Si), which leaves", "length_ang": 1.805, "bond_order": 0.5, "charge": -1.02, "hydrogen_bonds_accepted": 1}, {"atoms": "Si2–C1", "group": "CH₃", "length_ang": 1.877, "bond_order": 0.8, "charge": -0.91, "angle_from_the_leaving_atom": 95}, {"atoms": "Si2–C3", "group": "CH₃", "length_ang": 1.874, "bond_order": 0.8, "charge": -0.91, "angle_from_the_leaving_atom": 93}, {"atoms": "Si2–F4", "group": "F", "length_ang": 1.78, "bond_order": 0.44, "charge": -0.68, "hydrogen_bonds_accepted": 0, "angle_from_the_leaving_atom": 168}, {"atoms": "Si2–O8", "group": "OH₂", "length_ang": 1.785, "bond_order": 0.55, "charge": -0.74, "hydrogen_bonds_accepted": 0, "angle_from_the_leaving_atom": 85}], "other_changing_bonds": [{"atoms": "O8–H22", "length_ang": 1.163, "bond_order": 0.46}, {"atoms": "O10–H22", "length_ang": 1.256, "bond_order": 0.38}]}, {"point": "intermediate 2", "what": "an adduct", "molecules": "Si₂C₂H₁₀O₂F⁻ + H₃O⁺ + 2 H₂O", "free_energy_at_25_C_kJ_per_mol": {"ωB97M-V": 94.8, "PBE0-D3(BJ)": 93.1, "r²SCAN-D4": 87.0, "LC-ωPBE-D3(BJ)": 93.9, "CCSD(T)": 105.1, "ωB97M-V in C-PCM": 104.4}, "energy_without_thermal_terms_by_ωB97M-V_kJ_per_mol": 42.1, "centre": "Si2", "centre's_charge": 1.71, "centre's_neighbours": [{"atoms": "Si2–O5", "group": "O(Si), which leaves", "length_ang": 1.905, "bond_order": 0.41, "charge": -0.98, "hydrogen_bonds_accepted": 1}, {"atoms": "Si2–C1", "group": "CH₃", "length_ang": 1.878, "bond_order": 0.79, "charge": -0.91, "angle_from_the_leaving_atom": 91}, {"atoms": "Si2–C3", "group": "CH₃", "length_ang": 1.88, "bond_order": 0.79, "charge": -0.91, "angle_from_the_leaving_atom": 92}, {"atoms": "Si2–F4", "group": "F", "length_ang": 1.779, "bond_order": 0.45, "charge": -0.68, "hydrogen_bonds_accepted": 0, "angle_from_the_leaving_atom": 173}, {"atoms": "Si2–O8", "group": "OH", "length_ang": 1.717, "bond_order": 0.67, "charge": -0.87, "hydrogen_bonds_accepted": 1, "angle_from_the_leaving_atom": 85}]}, {"point": "saddle 2", "what": "Between the two ends of its descents, Si2–O5 breaks and H25 moves from O9 to O5.", "unstable_mode_per_cm": "294i", "that_mode_mostly_changes": ["O5–H25", "O9–H25"], "free_energy_at_25_C_kJ_per_mol": {"ωB97M-V": 89.4, "PBE0-D3(BJ)": 87.5, "r²SCAN-D4": 81.2, "LC-ωPBE-D3(BJ)": 88.2, "CCSD(T)": 99.8, "ωB97M-V in C-PCM": 97.2}, "energy_without_thermal_terms_by_ωB97M-V_kJ_per_mol": 42.3, "note": "By ωB97M-V, with the thermal terms, it lies under a neighbouring minimum, and so is no barrier from that side.", "centre": "Si2", "centre's_charge": 1.71, "centre's_neighbours": [{"atoms": "Si2–O5", "group": "O(Si), which leaves", "length_ang": 1.954, "bond_order": 0.38, "charge": -0.96, "hydrogen_bonds_accepted": 1}, {"atoms": "Si2–C1", "group": "CH₃", "length_ang": 1.875, "bond_order": 0.79, "charge": -0.91, "angle_from_the_leaving_atom": 90}, {"atoms": "Si2–C3", "group": "CH₃", "length_ang": 1.877, "bond_order": 0.8, "charge": -0.91, "angle_from_the_leaving_atom": 91}, {"atoms": "Si2–F4", "group": "F", "length_ang": 1.763, "bond_order": 0.46, "charge": -0.68, "hydrogen_bonds_accepted": 0, "angle_from_the_leaving_atom": 173}, {"atoms": "Si2–O10", "group": "OH", "length_ang": 1.712, "bond_order": 0.68, "charge": -0.87, "hydrogen_bonds_accepted": 1, "angle_from_the_leaving_atom": 84}], "other_changing_bonds": [{"atoms": "O5–H25", "length_ang": 1.304, "bond_order": 0.33}, {"atoms": "O9–H25", "length_ang": 1.131, "bond_order": 0.5}]}, {"point": "the products' complex", "molecules": "SiC₂H₇OF + SiH₄O + 3 H₂O", "free_energy_at_25_C_kJ_per_mol": {"ωB97M-V": 30.0, "PBE0-D3(BJ)": 24.6, "r²SCAN-D4": 24.6, "LC-ωPBE-D3(BJ)": 28.9, "CCSD(T)": 34.2, "ωB97M-V in C-PCM": 32.6}, "energy_without_thermal_terms_by_ωB97M-V_kJ_per_mol": -17.6, "centre": "Si2", "centre's_charge": 1.78, "centre's_neighbours": [{"atoms": "Si2–O5", "group": "OH(Si), which leaves", "length_ang": 4.184, "bond_order": 0, "charge": -0.91, "hydrogen_bonds_accepted": 1}, {"atoms": "Si2–C1", "group": "CH₃", "length_ang": 1.848, "bond_order": 0.82, "charge": -0.94}, {"atoms": "Si2–C3", "group": "CH₃", "length_ang": 1.845, "bond_order": 0.83, "charge": -0.93}, {"atoms": "Si2–F4", "group": "F", "length_ang": 1.641, "bond_order": 0.6, "charge": -0.6, "hydrogen_bonds_accepted": 0}, {"atoms": "Si2–O9", "group": "OH", "length_ang": 1.647, "bond_order": 0.77, "charge": -0.9, "hydrogen_bonds_accepted": 1}]}], "barrier": {"at_25_C_kJ_per_mol": {"ωB97M-V": 94.8, "PBE0-D3(BJ)": 93.1, "r²SCAN-D4": 87.0, "LC-ωPBE-D3(BJ)": 93.9, "CCSD(T)": 105.1, "ωB97M-V in C-PCM": 104.4}, "range_over_the_methods_kJ_per_mol": 18.1, "that_range_as_percent_of_ωB97M-V's_barrier": 19, "by_ωB97M-V_it_runs": "from the separate reactants to intermediate 2", "its_parts_by_ωB97M-V_kJ_per_mol": {"energy_in_a_vacuum": 70.2, "the_continuum": -28.2, "zero_point_energy": 6.5, "thermal_enthalpy": -1.6, "minus_T_times_entropy": 47.9}, "the_same_rise_by_the_structures'_B3LYP-D4_kJ_per_mol": 102.3}, "rates": [{"celsius": 25, "barrier_by_ωB97M-V_kJ_per_mol": 94.8, "log10_of_the_rate_per_second_in_pure_water": {"ωB97M-V": -3.8, "PBE0-D3(BJ)": -3.5, "r²SCAN-D4": -2.4, "LC-ωPBE-D3(BJ)": -3.7, "CCSD(T)": -5.6, "ωB97M-V in C-PCM": -5.5}}, {"celsius": 80, "barrier_by_ωB97M-V_kJ_per_mol": 104.0, "log10_of_the_rate_per_second_in_pure_water": {"ωB97M-V": -2.5, "PBE0-D3(BJ)": -2.3, "r²SCAN-D4": -1.4, "LC-ωPBE-D3(BJ)": -2.4, "CCSD(T)": -4.0, "ωB97M-V in C-PCM": -3.9}}, {"celsius": 160, "barrier_by_ωB97M-V_kJ_per_mol": 117.5, "log10_of_the_rate_per_second_in_pure_water": {"ωB97M-V": -1.2, "PBE0-D3(BJ)": -1.0, "r²SCAN-D4": -0.3, "LC-ωPBE-D3(BJ)": -1.1, "CCSD(T)": -2.5, "ωB97M-V in C-PCM": -2.4}}], "another_path": {"mechanism": "associative: the centre takes a new group, and the bond breaks afterwards", "points": ["the reactants' complex", {"point": "saddle 3", "what": "Between the two ends of its descents, Si2–O8 forms, H24 moves from O8 to O9 and H26 moves from O9 to O10.", "unstable_mode_per_cm": "646i", "that_mode_mostly_changes": ["O9–H26", "O10–H26"], "free_energy_at_25_C_kJ_per_mol": {"ωB97M-V": 107.2, "PBE0-D3(BJ)": 103.0, "r²SCAN-D4": 94.6, "LC-ωPBE-D3(BJ)": 104.4, "CCSD(T)": 121.1, "ωB97M-V in C-PCM": 116.6}, "energy_without_thermal_terms_by_ωB97M-V_kJ_per_mol": 58.3, "centre": "Si2", "centre's_charge": 1.69, "centre's_neighbours": [{"atoms": "Si2–O5", "group": "O(Si), which leaves", "length_ang": 1.727, "bond_order": 0.63, "charge": -0.98, "hydrogen_bonds_accepted": 1}, {"atoms": "Si2–C1", "group": "CH₃", "length_ang": 1.883, "bond_order": 0.8, "charge": -0.9, "angle_from_the_leaving_atom": 117}, {"atoms": "Si2–C3", "group": "CH₃", "length_ang": 1.881, "bond_order": 0.8, "charge": -0.9, "angle_from_the_leaving_atom": 117}, {"atoms": "Si2–F4", "group": "F", "length_ang": 1.815, "bond_order": 0.4, "charge": -0.67, "hydrogen_bonds_accepted": 0, "angle_from_the_leaving_atom": 87}, {"atoms": "Si2–O8", "group": "OH", "length_ang": 1.83, "bond_order": 0.5, "charge": -0.87, "hydrogen_bonds_accepted": 1, "angle_from_the_leaving_atom": 90}], "other_changing_bonds": [{"atoms": "O8–H24", "length_ang": 1.454, "bond_order": 0.24}, {"atoms": "O9–H24", "length_ang": 1.056, "bond_order": 0.61}, {"atoms": "O9–H26", "length_ang": 1.233, "bond_order": 0.4}, {"atoms": "O10–H26", "length_ang": 1.188, "bond_order": 0.44}]}, "intermediate 2", "saddle 2", "the products' complex"], "barrier_at_25_C_kJ_per_mol": {"ωB97M-V": 107.2, "PBE0-D3(BJ)": 103.0, "r²SCAN-D4": 94.6, "LC-ωPBE-D3(BJ)": 104.4, "CCSD(T)": 121.1, "ωB97M-V in C-PCM": 116.6}}, "net_reaction": {"about": "That bond's reaction with the neutral reagent, between separate molecules in the continuum with no explicit water, each at 1 mol/L but for water, which is pure. Against eight measured equilibria, ωB97M-V's net reactions are 28 kJ/mol (109%) too favourable for the four in which HF replaces a borate's OH, and 6 (47%) off on average for the rest.", "smiles": "C[Si](C)(F)O[SiH3] + O >> C[Si](C)(O)F + O[SiH3]", "free_energy_at_25_C_kJ_per_mol": {"ωB97M-V": 5.1, "PBE0-D3(BJ)": 5.9, "r²SCAN-D4": 4.7, "LC-ωPBE-D3(BJ)": 7.3, "CCSD(T)": 7.5, "ωB97M-V in C-PCM": 5.5}, "energy_without_thermal_terms_by_ωB97M-V_kJ_per_mol": 18.2}, "other_saddles_or_held_points": {"about": "These are the structures' own B3LYP-D4 energies, with no thermal terms, above the reactants' complex. None is on the paths above.", "list": [{"between": ["the products' complex", "intermediate 1"], "is_a_saddle": true, "energy_kJ_per_mol": 85.2, "changing_bonds_ang": ["Si–O 1.84", "O–H 1.56", "O–H 1.57", "O–H 1.02", "O–H 1.22", "O–H 1.20", "O–H 1.02"]}, {"between": ["intermediate 2", "an adduct"], "is_a_saddle": true, "energy_kJ_per_mol": 92.9, "changing_bonds_ang": ["O–H 1.18", "O–H 1.24"]}, {"between": ["the reactants' complex", "an adduct"], "is_a_saddle": true, "energy_kJ_per_mol": 97.5, "changing_bonds_ang": ["O–H 1.19", "O–H 1.24", "O–H 1.61"]}, {"between": ["the reactants' complex", "the products' complex"], "is_a_saddle": true, "energy_kJ_per_mol": 103.8, "changing_bonds_ang": ["Si–O 1.90", "O–H 1.54", "O–H 1.03", "O–H 1.25", "O–H 1.56", "O–H 1.03", "O–H 1.17"]}]}, "starts_in_the_search": 10528, "series": ["Si–OSiH₃, with F or CH₃ on the centre, in which what changes is the number of CH₃ groups on the centre", "Si(CH₃)₂F–OSiH₃ with each etchant"], "structures_ang": {"the separate cluster": ["C 0.854 1.786 1.025", "Si 0.630 0.085 0.349", "C -0.235 -1.114 1.454", "F 2.125 -0.522 0.061", "O -0.094 0.168 -1.118", "Si -0.979 -0.533 -2.313", "H -0.127 2.251 1.215", "H 1.411 1.756 1.975", "H 1.407 2.421 0.315", "H 0.296 -1.211 2.414", "H -0.294 -2.110 0.986", "H -1.261 -0.769 1.661", "H -0.070 -1.138 -3.316", "H -1.860 -1.585 -1.748", "H -1.803 0.515 -2.959"], "the reactants' complex": ["C 0.261 -1.591 2.946", "Si -0.284 -0.693 1.432", "C -2.053 -0.874 0.959", "F -0.011 0.905 1.705", "O 0.671 -1.064 0.140", "Si 2.224 -1.512 -0.242", "O 0.055 2.933 -0.364", "O -2.150 1.935 -1.696", "O -0.466 -0.148 -2.420", "O 1.511 1.792 -2.423", "H 0.147 -2.678 2.806", "H -0.349 -1.288 3.812", "H 1.319 -1.380 3.175", "H -2.279 -1.928 0.733", "H -2.706 -0.550 1.785", "H -2.287 -0.269 0.069", "H 2.655 -2.620 0.642", "H 2.217 -1.952 -1.654", "H 3.132 -0.353 -0.074", "H 0.679 2.564 -1.035", "H 0.127 2.333 0.398", "H -2.847 1.703 -1.063", "H -1.440 2.360 -1.153", "H -1.159 0.513 -2.178", "H -0.227 -0.568 -1.574", "H 2.373 1.399 -2.221", "H 0.888 1.029 -2.506"], "held point 1": ["C -2.714 -0.918 0.657", "Si -1.303 -0.871 -0.578", "C -0.476 -2.415 -1.237", "F -2.428 -0.801 -1.943", "O -0.024 -0.558 0.638", "Si 0.050 0.235 2.065", "O 1.839 3.396 0.784", "O -0.799 0.732 -1.255", "O 2.505 -0.799 -0.369", "O 1.512 1.597 -1.236", "H -3.013 0.111 0.921", "H -2.423 -1.425 1.591", "H -3.600 -1.422 0.245", "H -1.198 -3.079 -1.736", "H 0.038 -2.974 -0.441", "H 0.284 -2.134 -1.987", "H -0.404 -0.624 3.191", "H 1.460 0.626 2.322", "H -0.785 1.466 2.062", "H 2.188 2.969 1.582", "H 2.480 4.095 0.580", "H 0.206 1.126 -1.212", "H -1.220 0.966 -2.099", "H 1.596 -0.861 0.017", "H 2.530 -1.479 -1.060", "H 1.657 2.246 -0.500", "H 2.044 0.796 -1.000"], "intermediate 1": ["C -2.714 -0.918 0.657", "Si -1.303 -0.871 -0.578", "C -0.476 -2.415 -1.237", "F -2.428 -0.801 -1.943", "O -0.024 -0.558 0.638", "Si 0.050 0.235 2.065", "O 1.839 3.396 0.784", "O -0.799 0.732 -1.255", "O 2.505 -0.799 -0.369", "O 1.512 1.597 -1.236", "H -3.013 0.111 0.921", "H -2.423 -1.425 1.591", "H -3.600 -1.422 0.245", "H -1.198 -3.079 -1.736", "H 0.038 -2.974 -0.441", "H 0.284 -2.134 -1.987", "H -0.404 -0.624 3.191", "H 1.460 0.626 2.322", "H -0.785 1.466 2.062", "H 2.188 2.969 1.582", "H 2.480 4.095 0.580", "H 0.206 1.126 -1.212", "H -1.220 0.966 -2.099", "H 1.596 -0.861 0.017", "H 2.530 -1.479 -1.060", "H 1.657 2.246 -0.500", "H 2.044 0.796 -1.000"], "saddle 1": ["C -2.708 -0.920 0.653", "Si -1.294 -0.847 -0.579", "C -0.465 -2.387 -1.252", "F -2.428 -0.779 -1.949", "O -0.016 -0.577 0.666", "Si 0.042 0.218 2.091", "O 1.820 3.364 0.714", "O -0.788 0.743 -1.214", "O 2.495 -0.769 -0.350", "O 1.490 1.556 -1.245", "H -3.006 0.104 0.940", "H -2.421 -1.449 1.576", "H -3.596 -1.412 0.229", "H -1.183 -3.042 -1.770", "H 0.038 -2.961 -0.460", "H 0.305 -2.097 -1.988", "H -0.431 -0.635 3.215", "H 1.450 0.605 2.370", "H -0.787 1.453 2.078", "H 2.172 2.950 1.518", "H 2.457 4.064 0.497", "H 0.302 1.151 -1.205", "H -1.239 0.992 -2.037", "H 1.590 -0.853 0.047", "H 2.538 -1.459 -1.028", "H 1.637 2.229 -0.523", "H 2.026 0.755 -0.994"], "intermediate 2": ["C 0.278 -0.268 -1.881", "Si -1.103 -0.696 -0.683", "C -1.530 -2.491 -0.324", "F -2.335 -0.575 -1.962", "O 0.111 -0.627 0.784", "Si 0.034 -1.335 2.264", "O 1.478 1.447 0.828", "O -1.939 0.564 0.130", "O 3.054 1.778 -1.226", "O -0.650 2.872 0.657", "H 0.066 -0.666 -2.884", "H 0.360 0.829 -1.974", "H 1.256 -0.647 -1.549", "H -0.623 -3.090 -0.143", "H -2.088 -2.952 -1.152", "H -2.159 -2.569 0.580", "H 0.916 -0.576 3.190", "H -1.346 -1.326 2.816", "H 0.505 -2.744 2.227", "H 0.950 0.520 0.769", "H 0.730 2.141 0.775", "H -2.741 0.806 -0.358", "H -1.203 2.056 0.505", "H 3.992 1.642 -1.012", "H 2.852 1.113 -1.905", "H 2.084 1.555 0.025", "H -0.946 3.237 1.505"], "saddle 2": ["C -1.663 -0.731 -0.586", "Si -0.080 -0.253 -1.469", "C -0.076 1.157 -2.709", "F -0.286 -1.487 -2.712", "O 0.348 0.986 -0.020", "Si 1.315 2.321 -0.028", "O 1.665 -1.991 1.480", "O -2.320 -0.666 2.831", "O 0.153 0.003 2.196", "O 1.392 -1.010 -1.032", "H -2.104 0.107 -0.029", "H -2.407 -1.112 -1.302", "H -1.458 -1.540 0.136", "H -0.523 0.848 -3.665", "H 0.954 1.491 -2.920", "H -0.635 2.028 -2.332", "H 0.594 3.512 -0.543", "H 2.528 2.114 -0.860", "H 1.736 2.594 1.370", "H 2.586 -1.910 1.771", "H 0.721 -0.825 2.082", "H -2.684 -1.267 2.161", "H -2.392 -1.151 3.669", "H -0.783 -0.281 2.428", "H 0.184 0.474 1.168", "H 1.651 -1.661 0.542", "H 1.583 -1.753 -1.626"], "the products' complex": ["C 1.914 0.901 -0.198", "Si 0.733 0.972 -1.618", "C 0.617 -0.553 -2.650", "F 1.261 2.179 -2.596", "O -0.791 -1.442 1.442", "Si 0.182 -2.769 1.278", "O -1.000 2.826 1.070", "O -2.463 -0.661 -0.463", "O -0.787 1.389 -1.142", "O -0.237 0.876 2.804", "H 1.929 1.856 0.351", "H 2.936 0.687 -0.552", "H 1.619 0.106 0.503", "H 0.279 -1.401 -2.033", "H 1.597 -0.811 -3.081", "H -0.102 -0.417 -3.474", "H 1.057 -2.791 2.473", "H 1.012 -2.685 0.051", "H -0.622 -4.017 1.221", "H -1.910 3.082 1.282", "H -0.751 2.147 1.751", "H -1.435 -1.205 0.711", "H -2.548 -1.286 -1.199", "H -0.894 1.976 -0.336", "H -1.922 0.087 -0.818", "H -0.398 0.027 2.326", "H 0.726 0.928 2.899"], "saddle 3": ["C 0.875 1.061 -2.797", "Si 0.316 0.703 -1.035", "C 0.401 1.904 0.410", "F -1.316 1.379 -1.454", "O -0.490 -0.802 -0.772", "Si -2.001 -1.226 -1.306", "O -1.623 -0.338 3.135", "O 1.911 -0.052 -0.547", "O 2.260 -0.911 1.776", "O 0.025 -1.802 1.659", "H 0.946 2.154 -2.937", "H 1.852 0.626 -3.054", "H 0.127 0.701 -3.522", "H 0.243 2.936 0.055", "H 1.348 1.869 0.967", "H -0.420 1.685 1.112", "H -2.102 -2.690 -1.064", "H -2.175 -0.986 -2.757", "H -3.092 -0.574 -0.543", "H -2.549 -0.621 3.057", "H -0.607 -1.278 2.235", "H 2.208 -0.746 -1.154", "H -1.611 0.564 2.775", "H 2.193 -0.495 0.808", "H 2.329 -0.170 2.400", "H 1.124 -1.386 1.832", "H -0.171 -1.506 0.723"]}, "run_times": ["search by a learned potential (OrbMol-v2) plus a model of solvation (27 atoms): 565 s on 32 vCPUs (AMD EPYC).", "convergence of saddles, with the descents to their ends, by B3LYP-D4 in C-PCM water, in PySCF, 8 runs (27 atoms): 246 to 1,027 s each on 8 vCPUs (AMD EPYC).", "relaxation of the lowest candidates by B3LYP-D4 in C-PCM water, in PySCF, 6 runs (27 atoms): 52 to 880 s each on 8 vCPUs (AMD EPYC, Intel Xeon).", "vibrations by B3LYP-D4 in C-PCM water, in PySCF, 8 runs (15 to 27 atoms): 158 to 1,970 s each on 16 vCPUs (AMD EPYC, Intel Xeon).", "def2-TZVPD single points in PySCF, in four functionals in SMD water, and in ωB97M-V also in C-PCM and a vacuum, 17 runs (3 to 27 atoms): 18 to 929 s each on 4 vCPUs (AMD EPYC, Intel Xeon).", "search by a learned potential (OrbMol-v2) plus a model of solvation, 5 runs (12 to 27 atoms): 17 to 830 s each on 16 vCPUs (AMD EPYC, Intel Xeon).", "relaxed scan of a bond by B3LYP-D4 in C-PCM water, in PySCF (27 atoms): 235 s on 8 vCPUs (AMD EPYC).", "relaxation of the lowest candidates by B3LYP-D4 in C-PCM water, in PySCF, 5 runs (3 to 15 atoms): 17 to 198 s each on 4 vCPUs (AMD EPYC).", "vibrations by B3LYP-D4 in C-PCM water, in PySCF, 4 runs (3 to 12 atoms): 7 to 235 s each on 4 vCPUs (AMD EPYC, Intel Xeon).", "search by a learned potential (OrbMol-v2) plus a model of solvation, 2 runs (3 to 6 atoms): 10 to 18 s each on 4 vCPUs (AMD EPYC)."]}